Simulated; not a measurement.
{"formula": "Rb2LiNd(BO3)2", "space_group": "Pbcm", "property": "Bader charges", "method": {"name": "r²SCAN, with Bader's analysis of the density", "program": "our DFT code", "known_error": "In our tests on ten compounds of lanthanides with 4f in the core, our DFT code's charge on the lanthanide was 0.03 to 0.08 e higher than VASP's, and no other element's differed by more."}, "notes": ["A Bader charge is not an oxidation state: in a salt it's usually smaller, and in an alloy it also counts how the atoms share the space.", "Our own script averages the atoms' charges, and gives any maximum of the density on a bond between two like atoms of a non-metal or metalloid to those atoms.", "The remaining notes are on the crystal's structure and ground state.", "Nd is calculated as trivalent, with its 4f electrons held in the core, so their moment and levels are left out. Its PAW file is pslibrary's, regenerated with an added f projector that was set by agreement with VASP.", "The gap in r²SCAN is usually too narrow, but the 4f levels that are left out, above all Pr's and Tb's, can really lie inside a wide gap, and make the real one narrower still."], "values": {"mean_charges_e": {"Rb": 0.87, "Li": 0.89, "Nd": 2.24, "B": 2.38, "O": -1.6}, "mean_basin_volumes_Å3": {"Rb": 25.0, "Li": 2.9, "Nd": 16.4, "B": 1.6, "O": 17.0}}, "structure": {"cell": {"a": 7.103, "b": 9.709, "c": 10.134}, "sites": [["Rb", "8e", 0.2205, 0.0841, 0.0563], ["Li", "4d", 0.0485, 0.3489, 0.25], ["Nd", "4d", 0.3623, 0.7368, 0.25], ["B", "4c", 0.8084, 0.25, 0], ["B", "4d", 0.3397, 0.439, 0.25], ["O", "4c", 0.6118, 0.25, 0], ["O", "4d", 0.1852, 0.5243, 0.25], ["O", "4d", 0.3124, 0.2978, 0.25], ["O", "4d", 0.4811, 0.9942, 0.25], ["O", "8e", 0.1006, 0.6952, 0.6069]], "relaxed_in": "r²SCAN", "starting_structure": "a measured one from the Crystallography Open Database"}, "ground_state": {"method": "r²SCAN", "program": "our DFT code", "energy_above_hull_meV_per_atom": 0, "magnetic_order_without_4f_moments": "none"}, "run_times": {"this_property": ["Our DFT code, r²SCAN single point with Bader charges (48 atoms, 54 k-points): 40 s on 16 vCPUs (AMD EPYC)."]}}